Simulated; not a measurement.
{"title": "On LiF(100), one Li atom takes 2 PEt₃", "sort": "ligand addition", "process": "A model of a step in thermal atomic layer etching. Materials and reagents are varied systematically, so this pair needn't be a known or workable etch.", "surface": "LiF(100). The reacting atom is one of the top Li atoms, chosen for its low coordination. It starts with 5 F as neighbours, of which no F is terminal.", "notation": "Each energy is that of its equation's right side less the left, so it's negative where energy is released. What isn't in square brackets is a gas. PEt₃ is triethylphosphine.", "series": [{"series": "On fluorides and fluorinated surfaces, a metal atom takes 2 PEt₃", "what_changes": "the surface", "here": "LiF(100)"}, {"series": "On LiF(100), one Li atom takes 2 of a neutral base", "what_changes": "the ligand", "here": "PEt₃"}, {"series": "On LiF(100), one Li atom takes one PEt₃ after another", "what_changes": "their number", "here": 2}], "method": {"slab": "The slab was cut from the crystal, at r²SCAN+rVV10's lattice, as a stoichiometric and nonpolar one whose ending the learned potential PET-MAD chose. Both its sides were relaxed in r²SCAN+rVV10 before its lowest atoms were held. For this record DFT relaxed all but the 60 held atoms of the slab's 150 (Li₇₅F₇₅), in a periodic cell of 11.58 by 11.58 Å at 118° (1.18 nm²) that is 27.5 Å high.", "dft": "Plane-wave PAW DFT in our DFT code, with a cutoff of 570 eV (around which the plane waves fade out), the Γ point alone, Gaussian smearing of 0.02 eV and a dipole correction. Each gas is one molecule in a box, at the same cutoff. Structures were converged on r²SCAN+rVV10's own forces, to 0.03 eV/Å unless a doubt says otherwise, by our optimiser, in which a learned potential only chooses the next point. Each energy is then a single point with a search for lower electronic states, magnetic ones included. The values in HSE06-D3(BJ), rev-vdW-DF2, RPBE and ωB97M-V are such single points on r²SCAN+rVV10's structures, and not those methods' own minima or saddles. RPBE has no dispersion term, so can put a state that dispersion binds, as it does a large adsorbed molecule, far too high.", "search": "Each changed surface was searched with the potential PET-MAD-S 1.6, learned from r²SCAN without spin, with D3(BJ) added, in 144 to 480 relaxations from random starts, short hot dynamics, ligands placed anew and hops of anions. Only forms in which every ligand is whole and bonded to the reacting atom, and no other metal atom has moved by over 1.6 Å, were counted. Those counts include a deeper search, from new starts and with more moves of anions, for the surface without its Li atom and 1 F. The vacancy was also searched without the limit on moves, which gained 0.1 eV at most. Molecules' shapes and spins were searched with the learned potential OrbMol-v2. DFT relaxed the lowest one or few of each, and its own lowest is given. A lower form may exist.", "crystal": "The bulk crystal is LiF in the space group Fm-3m, relaxed in r²SCAN+rVV10, with a 9×9×9 mesh of k-points."}, "known_errors": ["This sort of step hasn't been checked against measurements on surfaces.", "A search with twice the effort and another seed led DFT to a form of one of the changed surfaces over 0.1 eV lower in 11 of 46 repeated cases (by up to 1.33 eV). Those repeats were made without any deeper search. On halides, slabs with 1.5 to 2.1 times the atoms changed 12 cases' energies by 0.076 eV on average (2.1% of their mean size), and by at most 0.22. VASP, on the same structures and where it found the same total moments, changed 26 cases' energies by 0.035 eV on average (1.3% of their mean size), and by at most 0.18. A finer k-mesh changed 24 cases' energies by 0.007 eV on average (0.2% of their mean size), and by at most 0.08.", "With two or more ligands on the atom, one search alone can miss a far lower form. ", "Molecules and crystals passed our check of the changes between like cases, against measured or tabulated enthalpies, which include the vibrations that these energies lack. r²SCAN+rVV10's mean errors, with their shares of the enthalpies' mean size, were 0.17 eV (5%) for 19 sublimations of halides, 0.10 eV (9%) for 13 gaseous dimers and adducts, 0.31 eV (33%) for 9 gas reactions that each exchange two to four F for Cl (half of it from InF₃ alone) and 0.33 eV (35%) for 4 reactions that form gaseous acetylacetonates. In the first two groups its values mostly lie above the enthalpies. On r²SCAN+rVV10's structures the four shares were 4, 8, 50 and 52% in HSE06-D3(BJ); 11, 10, 39 and 46% in rev-vdW-DF2; 43, 42, 41 and 53% in RPBE; 4, 5, 35 and 24% in ωB97M-V.", "Energies are electronic ones, extrapolated to no smearing, with no zero-point, thermal or entropy terms and no spin–orbit coupling. They hold for this slab and coverage, and the slab's size wasn't varied for this case.", "These are differences between minima. No barrier was calculated, nor any decomposition of the ligands, and each gas is the one written molecule, though some would condense or form larger ones."], "values": [{"quantity": "energy for the atom to leave as its plain halide", "definition": "[the starting surface] → [the surface without its Li atom and 1 F] + LiF", "eV": {"r²SCAN+rVV10": 4.18, "HSE06-D3(BJ)": 4.22, "rev-vdW-DF2": 3.79, "RPBE": 3.25, "ωB97M-V": 4.07}, "agreement": "The 4 methods with dispersion agree on the sign, and span 0.43 eV, or 10% of r²SCAN+rVV10's value. RPBE, without dispersion, has the same sign as r²SCAN+rVV10."}, {"quantity": "energy of the whole removal from this site", "definition": "[the starting surface] + 2 PEt₃ → [the surface without its Li atom and 1 F] + LiF(PEt₃)₂", "eV": {"r²SCAN+rVV10": 2.69, "HSE06-D3(BJ)": 2.67, "rev-vdW-DF2": 2.45, "RPBE": 2.3, "ωB97M-V": 2.66}, "agreement": "The 4 methods with dispersion agree on the sign, and span 0.24 eV, or 9% of r²SCAN+rVV10's value. RPBE, without dispersion, has the same sign as r²SCAN+rVV10."}, {"quantity": "energy of the whole removal from the bulk crystal", "definition": "[one Li atom's share of the bulk crystal] + 2 PEt₃ → LiF(PEt₃)₂", "eV": {"r²SCAN+rVV10": 1.53, "HSE06-D3(BJ)": 1.57, "rev-vdW-DF2": 1.39, "RPBE": 1.39, "ωB97M-V": 1.52}, "agreement": "The 4 methods with dispersion agree on the sign, and span 0.18 eV, or 12% of r²SCAN+rVV10's value. RPBE, without dispersion, has the same sign as r²SCAN+rVV10."}], "notes": ["In 144 relaxations, from the site as it was prepared, the potential found no minimum for the Li atom with 2 PEt₃ on it, or for a state on the way to it. Most often a ligand was no longer bonded to the reacting atom. So the values that need it aren't given."], "states": {"about": "All of these are r²SCAN+rVV10's, unless a key names another method. An atom's number is its place in the cell, and a bonded neighbour is any atom within about 1.3 times the sum of the covalent radii. A slab's gap and edges are those of the whole thin slab at its k-points, surface states and underside included, so they aren't the material's own. Where a molecule has no bound empty level, its LUMO is a state of its box. The dipole is the whole cell's, and is positive where its positive end is on top. Numbers differ from state to state. Positions are those of the reacting atom, its ligands and their bonded neighbours, or of the atoms around a vacancy, with the vacuum along +z.", "each": [{"state": "the starting surface", "formula": "Li₇₅F₇₅", "bonded_neighbours_Å": {"Li52": "F110 1.95, F129 1.99, F124 1.99, F122 1.99, F123 1.99"}, "bonds_that_tie_it_to_the_surface_Å": {"Li52": [1.95, 1.99, 1.99, 1.99, 1.99]}, "bader_charges_e": {"Li52": 0.92}, "gap_eV": {"r²SCAN+rVV10": 7.77, "HSE06-D3(BJ)": 8.75}, "band_edges_from_the_vacuum_eV": {"r²SCAN+rVV10": {"highest_filled": -8.18, "lowest_empty": -0.41}, "HSE06-D3(BJ)": {"highest_filled": -9.27, "lowest_empty": -0.53}}, "dipole_e_Å": -0.02, "positions_Å": "Li52 5.80 5.79 13.93; F110 5.79 5.79 11.98; F122 6.81 7.50 13.99; F123 4.77 4.09 13.99; F124 7.50 4.77 13.99; F129 4.09 6.81 13.99"}, {"state": "the surface with 1 PEt₃ on its Li atom", "formula": "Li₇₅PC₆H₁₅F₇₅", "other_starts_relaxed_by_dft_lie_higher_by_eV": [0.01, 0.06, 0.13], "bonded_neighbours_Å": {"Li52": "F123 2.01, F129 2.02, F124 2.02, F122 2.03, F110 2.10, P151 2.71"}, "bonds_that_tie_it_to_the_surface_Å": {"Li52": [2.01, 2.02, 2.02, 2.03, 2.1]}, "ligands'_bonds_to_metal_atoms_Å": ["PEt₃: P151–Li52 2.71"], "rise_from_its_starting_place_Å": 0.16, "bader_charges_e": {"Li52": 0.91, "P151": 1.53, "sum over the ligands": 0.02}, "gap_eV": {"r²SCAN+rVV10": 4.97, "HSE06-D3(BJ)": 5.26}, "dipole_e_Å": 0.29}, {"state": "PEt₃", "formula": "PC₆H₁₅", "other_starts_relaxed_by_dft_lie_higher_by_eV": [0.1], "bader_charges_e": {"P1": 1.51}}, {"state": "the surface without its Li atom and 1 F", "formula": "Li₇₄F₇₄", "other_starts_relaxed_by_dft_lie_higher_by_eV": [0.29, 0.37], "bonded_neighbours_Å": {"F109": "Li59 1.89, Li22 1.92, Li50 1.93, Li53 1.93, Li51 1.97", "F123": "Li46 1.85, Li73 1.90, Li52 1.90, Li51 1.93", "F121": "Li57 1.85, Li74 1.89, Li73 1.93, Li50 1.95", "F122": "Li61 1.85, Li55 1.89, Li52 1.93, Li53 1.96", "Li59": "F92 1.85, F109 1.89, F112 1.97, F111 1.97, F113 2.01", "Li57": "F130 1.83, F121 1.85, F111 1.93, F126 1.95", "Li61": "F129 1.83, F122 1.85, F112 1.93, F127 1.94", "Li60": "F132 1.81, F127 1.90, F126 1.90, F113 1.91"}, "gap_eV": {"r²SCAN+rVV10": 7.39, "HSE06-D3(BJ)": 8.46}, "dipole_e_Å": -0.04, "positions_Å": "Li57 5.30 8.70 13.92; Li59 4.14 6.78 11.80; Li60 2.19 7.95 13.91; Li61 3.00 4.86 13.92; F109 5.76 5.81 11.91; F121 6.83 7.66 14.01; F122 4.63 3.99 14.01; F123 7.63 4.69 14.00"}, {"state": "LiF(PEt₃)₂", "formula": "LiP₂C₁₂H₃₀F", "other_starts_relaxed_by_dft_lie_higher_by_eV": [0.02], "bonded_neighbours_Å": {"Li1": "F2 1.65, P3 2.53, P25 2.54"}, "bader_charges_e": {"Li1": 0.89, "F2": -0.89, "P3": 1.48, "P25": 1.48}, "homo_lumo_gap_eV": {"r²SCAN+rVV10": 5.01, "HSE06-D3(BJ)": 5.33}, "positions_Å": "Li1 11.20 10.00 8.34; F2 11.79 9.10 7.08; P3 13.56 10.19 9.20; C4 13.91 8.39 9.40; C5 15.37 7.95 9.43; C6 14.46 10.59 7.65; C7 14.20 12.01 7.17; C8 14.65 10.97 10.48; C9 14.21 10.64 11.90; H10 13.40 8.06 10.31; H11 13.37 7.94 8.56; H12 15.91 8.38 10.27; H13 15.44 6.86 9.52; H14 15.89 8.23 8.51; H15 15.53 10.41 7.77; H16 14.07 9.87 6.92; H17 14.73 12.22 6.25; H18 14.51 12.76 7.91; H19 13.13 12.16 6.98; H20 15.69 10.67 10.31; H21 14.60 12.05 10.31; H22 14.27 9.57 12.10; H23 14.84 11.15 12.64; H24 13.18 10.95 12.08; P25 9.33 8.79 9.57; C26 7.97 9.41 10.66; C27 7.13 8.38 11.39; C28 8.45 7.72 8.36; C29 9.42 6.94 7.47; C30 10.19 7.55 10.63; C31 10.81 8.18 11.87; H32 8.44 10.10 11.37; H33 7.34 10.04 10.01; H34 7.73 7.77 12.07; H35 6.36 8.87 11.99; H36 6.63 7.70 10.70; H37 7.77 7.05 8.88; H38 7.84 8.40 7.75; H39 8.87 6.46 6.65; H40 9.92 6.16 8.03; H41 10.19 7.60 7.04; H42 9.50 6.75 10.90; H43 10.96 7.11 10.00; H44 10.05 8.57 12.55; H45 11.41 7.45 12.42; H46 11.47 9.01 11.60"}, {"state": "LiF", "formula": "LiF", "bonded_neighbours_Å": {"Li1": "F2 1.57"}, "bader_charges_e": {"Li1": 0.93, "F2": -0.93}}]}, "run_times": ["r²SCAN+rVV10 relaxation in our DFT code, with the learned potential PET-MAD choosing the steps, 11 runs (148 to 172 atoms): 31 to 267 s each on 16 vCPUs (AMD EPYC, Intel Xeon).", "r²SCAN+rVV10 single point in our DFT code, with a search for lower electronic states, 11 runs (148 to 172 atoms): 37 to 113 s each on 16 vCPUs (AMD EPYC, AMD EPYC 9755, Intel Xeon 6975P-C).", "search for low forms with the learned potential PET-MAD and D3(BJ), 6 runs (148 to 172 atoms): 1,651 to 4,570 s each on 16 vCPUs (AMD EPYC).", "search for low forms with the learned potential PET-MAD and D3(BJ) (150 atoms): 2,398 s on 32 vCPUs (AMD EPYC).", "rev-vdW-DF2 single point in our DFT code, with a search for lower electronic states, 4 runs (148 to 172 atoms): 28 to 71 s each on 16 vCPUs (AMD EPYC, Intel Xeon 6975P-C).", "RPBE single point in our DFT code, with a search for lower electronic states, 4 runs (148 to 172 atoms): 17 to 36 s each on 16 vCPUs (AMD EPYC, Intel Xeon 6975P-C).", "HSE06-D3(BJ) single point in our DFT code, with a search for lower electronic states, 3 runs (148 to 150 atoms): 11 to 21 s each on one H200.", "ωB97M-V single point in our DFT code, with a search for lower electronic states, 3 runs (148 to 150 atoms): 18 to 25 s each on one H200.", "HSE06-D3(BJ) single point in our DFT code, with a search for lower electronic states (172 atoms): 14 s on one H100.", "ωB97M-V single point in our DFT code, with a search for lower electronic states (172 atoms): 24 s on one H100.", "search for a molecule's low forms with the learned potential OrbMol-v2, 3 runs (2 to 46 atoms): 13 to 339 s each on 8 vCPUs (AMD EPYC, Intel Xeon).", "r²SCAN+rVV10 relaxation of a molecule in our DFT code, with the learned potential OrbMol-v2 choosing the steps, 5 runs (2 to 46 atoms): 14 to 206 s each on 16 vCPUs (AMD EPYC, Intel Xeon).", "r²SCAN+rVV10 single point of a molecule in our DFT code, with a search for lower electronic states, 3 runs (2 to 22 atoms): 37 to 63 s each on 8 vCPUs (AMD EPYC).", "rev-vdW-DF2 single point of a molecule in our DFT code, with a search for lower electronic states, 2 runs (2 to 22 atoms): 20 to 40 s each on 8 vCPUs (AMD EPYC).", "RPBE single point of a molecule in our DFT code, with a search for lower electronic states, 2 runs (2 to 22 atoms): 9 to 18 s each on 8 vCPUs (AMD EPYC).", "HSE06-D3(BJ) single point of a molecule in our DFT code, with a search for lower electronic states (22 atoms): 15 s on one H200.", "ωB97M-V single point of a molecule in our DFT code, with a search for lower electronic states (22 atoms): 21 s on one H200.", "r²SCAN+rVV10 single point of a molecule in our DFT code, with a search for lower electronic states, 2 runs (46 atoms): 101 to 152 s each on 16 vCPUs (Intel Xeon).", "rev-vdW-DF2 single point of a molecule in our DFT code, with a search for lower electronic states (46 atoms): 72 s on 16 vCPUs (Intel Xeon).", "RPBE single point of a molecule in our DFT code, with a search for lower electronic states (46 atoms): 42 s on 16 vCPUs (AMD EPYC).", "HSE06-D3(BJ) single point of a molecule in our DFT code, with a search for lower electronic states (46 atoms): 14 s on one H100.", "ωB97M-V single point of a molecule in our DFT code, with a search for lower electronic states (46 atoms): 27 s on one H100.", "HSE06-D3(BJ) single point of a molecule in our DFT code, with a search for lower electronic states (2 atoms): 18 s on 8 vCPUs (AMD EPYC).", "ωB97M-V single point of a molecule in our DFT code, with a search for lower electronic states (2 atoms): 49 s on 8 vCPUs (AMD EPYC).", "r²SCAN+rVV10 single point of the bulk crystal in our DFT code, with a search for lower electronic states (2 atoms): 3 s on 16 vCPUs (AMD EPYC).", "rev-vdW-DF2 single point of the bulk crystal in our DFT code, with a search for lower electronic states (2 atoms): 4 s on 16 vCPUs (AMD EPYC).", "RPBE single point of the bulk crystal in our DFT code, with a search for lower electronic states (2 atoms): 3 s on 16 vCPUs (AMD EPYC).", "HSE06-D3(BJ) single point of the bulk crystal in our DFT code, with a search for lower electronic states (2 atoms): 16 s on 16 vCPUs (AMD EPYC).", "ωB97M-V single point of the bulk crystal in our DFT code, with a search for lower electronic states (2 atoms): 17 s on one H200."]}